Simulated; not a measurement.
{"material": "amorphous Ta₀.₇P₀.₃O₂.₅ on InGaSb₂", "family": "amorphous insulators on silicon, germanium and other cubic channels", "design": {"channel": "InGaSb2", "host": "Ta", "guest": "P", "share": 0.3, "nitrogen": 0}, "what": "one cell of amorphous Ta₀.₇P₀.₃O₂.₅", "formula": "Ta21O75P9", "method": "Quenched from the melt with the learned potential PET-MAD, which also gave the vibrations, and relaxed with its cell in r²SCAN (our DFT code). The gap with vibrations is from one snapshot, so its difference from the gap at rest is noisy. A gap is at Γ. It passes over one filled level for every 20 anions, and up to as many empty ones that are spread over fewer than ten atoms. The optical permittivity is from r²SCAN in VASP.", "check_against_measurements": {"summary": "This method failed its check, against internal photoemission from one group on 12 channels and photoemission from seven groups on silicon. Between channels, a change in the insulator's conduction edge over the channel's valence edge was 0.68 eV off (root mean square), where 0.5 was allowed and predicting no change gives 0.70. A change of insulator was 0.69 eV off for electrons, against 0.64, and 0.87 for holes, against 0.92. Without silica, both were about twice as far off as predicting no change. Against internal photoemission, the conduction edges of insulators other than silica lay 0.5 eV too low on silicon, on average, and 0.5 eV too high on germanium. Barriers for holes were 0.7 eV too high on average, and Al₂O₃'s and HfO₂'s on silicon 0.9 to 2.3 eV too high. Nine of the alloy channels weren't compared, SiGe among them. The channel's gap, which the barrier for electrons subtracts, is unchecked, as are the density, the permittivity and the bonds.", "properties": {}}, "caveats": ["By our own rule, a cell is partly crystallised if its cations' strongest Bragg peak is over half a perfect crystal's. Glassy ones have 0.15 to 0.4 of it, and some lie between.", "The hybrid's gaps of these glasses can miss those of real films by about 2 eV either way. Silica's is 9.9 eV against a measured 8.9 (Afanas'ev and Stesmans, 2000)."], "quench_ps": 14.1, "partly_crystallised": false, "density_g_cm3": 5.319, "optical_permittivity_zz": 3.273, "gap_ev": {"r2scan": 3.926, "hse06": 5.038, "dielectric_dependent_pbe0": 6.339, "dielectric_dependent_pbe0_with_vibrations": 6.318}, "cations": {"P": {"anions_around": 4.0, "median_bond_angstrom": 1.535}, "Ta": {"anions_around": 5.571, "median_bond_angstrom": 1.957}}, "largest_force_left_ev_angstrom": 0.04, "structure_from_learned_potential": {"lattice_angstrom": [[11.761, 0.0, 0.0], [0.0, 11.761, 0.0], [0.0, 0.0, 11.761]], "sites_fractional": [["P", 0.0783, 0.8894, 0.9274], ["O", 0.3485, 0.4588, 0.6474], ["O", 0.7223, 0.3708, 0.152], ["P", 0.4321, 0.357, 0.664], ["O", 0.4609, 0.6286, 0.9396], ["O", 0.3237, 0.4753, 0.8927], ["O", 0.9836, 0.8588, 0.8456], ["O", 0.9396, 0.2012, 0.9657], ["O", 0.035, 0.4204, 0.3419], ["O", 0.4815, 0.8918, 0.9833], ["O", 0.7179, 0.5665, 0.6225], ["O", 0.9884, 0.9921, 0.6552], ["O", 0.3305, 0.6549, 0.7792], ["O", 0.7937, 0.786, 0.7223], ["Ta", 0.0883, 0.1686, 0.9718], ["P", 0.5585, 0.1695, 0.2155], ["O", 0.4227, 0.7923, 0.5867], ["O", 0.6117, 0.464, 0.321], ["P", 0.3157, 0.4215, 0.2819], ["Ta", 0.6918, 0.6686, 0.7769], ["O", 0.222, 0.9865, 0.6616], ["P", 0.619, 0.27, 0.9237], ["Ta", 0.1129, 0.099, 0.5836], ["O", 0.5427, 0.4119, 0.705], ["O", 0.3696, 0.0154, 0.8161], ["O", 0.9949, 0.2242, 0.5594], ["O", 0.8766, 0.3497, 0.6894], ["Ta", 0.7184, 0.4106, 0.6949], ["O", 0.4243, 0.0411, 0.5049], ["O", 0.147, 0.5111, 0.7531], ["O", 0.4971, 0.5633, 0.5168], ["O", 0.0991, 0.7995, 0.0161], ["Ta", 0.4398, 0.0498, 0.9807], ["Ta", 0.4403, 0.884, 0.4584], ["O", 0.9102, 0.8172, 0.5186], ["O", 0.6953, 0.3825, 0.5355], ["O", 0.0779, 0.8602, 0.3217], ["O", 0.2466, 0.9138, 0.1603], ["O", 0.8996, 0.0048, 0.3496], ["Ta", 0.3758, 0.1823, 0.4398], ["P", 0.937, 0.0833, 0.2544], ["O", 0.5768, 0.3783, 0.9798], ["P", 0.3423, 0.6044, 0.8993], ["Ta", 0.4072, 0.6378, 0.632], ["Ta", 0.9297, 0.8239, 0.359], ["O", 0.6084, 0.8145, 0.1674], ["O", 0.9272, 0.2154, 0.2726], ["Ta", 0.8169, 0.2381, 0.116], ["O", 0.4117, 0.4718, 0.2083], ["O", 0.0423, 0.7195, 0.6793], ["Ta", 0.9387, 0.8436, 0.677], ["Ta", 0.5425, 0.7424, 0.0417], ["Ta", 0.0601, 0.3532, 0.1982], ["Ta", 0.1106, 0.5926, 0.6122], ["O", 0.164, 0.3118, 0.9236], ["O", 0.25, 0.6562, 0.9732], ["O", 0.2478, 0.5155, 0.3428], ["O", 0.9261, 0.3562, 0.1083], ["O", 0.9541, 0.6759, 0.294], ["O", 0.6589, 0.733, 0.9188], ["O", 0.7392, 0.5215, 0.8209], ["O", 0.0914, 0.3011, 0.7197], ["O", 0.0595, 0.0027, 0.9848], ["O", 0.524, 0.1791, 0.9096], ["O", 0.7917, 0.833, 0.2825], ["O", 0.255, 0.6421, 0.5741], ["O", 0.1102, 0.0284, 0.4529], ["O", 0.6952, 0.6643, 0.4077], ["Ta", 0.5785, 0.4404, 0.1571], ["O", 0.1099, 0.2147, 0.1167], ["O", 0.0804, 0.5057, 0.1536], ["O", 0.0266, 0.4439, 0.5786], ["O", 0.5949, 0.5924, 0.1096], ["O", 0.1952, 0.8996, 0.8562], ["O", 0.4802, 0.7596, 0.3567], ["O", 0.2974, 0.8911, 0.3896], ["O", 0.546, 0.6688, 0.7207], ["O", 0.2324, 0.3524, 0.2091], ["O", 0.6877, 0.1673, 0.2204], ["O", 0.2997, 0.0904, 0.0145], ["O", 0.7121, 0.209, 0.9938], ["O", 0.5139, 0.0777, 0.1299], ["O", 0.1838, 0.6883, 0.2282], ["Ta", 0.2427, 0.7606, 0.1085], ["Ta", 0.6405, 0.5232, 0.4645], ["O", 0.2784, 0.1152, 0.3294], ["O", 0.6793, 0.2909, 0.8084], ["O", 0.6032, 0.9179, 0.4202], ["O", 0.8689, 0.0728, 0.1426], ["Ta", 0.6377, 0.7949, 0.325], ["O", 0.0683, 0.6198, 0.4634], ["Ta", 0.2252, 0.3793, 0.7993], ["Ta", 0.1925, 0.9788, 0.2988], ["O", 0.0626, 0.0557, 0.2316], ["P", 0.245, 0.008, 0.7877], ["O", 0.4553, 0.2792, 0.5645], ["O", 0.5118, 0.2826, 0.1718], ["O", 0.365, 0.3386, 0.3714], ["O", 0.3615, 0.2896, 0.7553], ["P", 0.9954, 0.3313, 0.6351], ["O", 0.5084, 0.1501, 0.3342], ["O", 0.1692, 0.1099, 0.8174], ["O", 0.3967, 0.7354, 0.1219], ["Ta", 0.0839, 0.576, 0.3042], ["O", 0.2405, 0.1886, 0.5441]]}, "structure_after_r2scan": {"lattice_angstrom": [[11.751, -0.003, 0.432], [-0.003, 11.563, -0.095], [0.432, -0.095, 12.144]], "sites_fractional": [["P", 0.0747, 0.8943, 0.925], ["O", 0.3485, 0.4613, 0.6393], ["O", 0.7161, 0.3693, 0.1326], ["P", 0.4279, 0.3556, 0.6514], ["O", 0.4608, 0.6258, 0.9308], ["O", 0.3246, 0.4716, 0.8794], ["O", 0.9814, 0.8568, 0.8522], ["O", 0.94, 0.2123, 0.9875], ["O", 0.0337, 0.4256, 0.369], ["O", 0.468, 0.8895, 0.9819], ["O", 0.7162, 0.5711, 0.6164], ["O", 0.9965, 0.9974, 0.6688], ["O", 0.3342, 0.6564, 0.7777], ["O", 0.7926, 0.7935, 0.7298], ["Ta", 0.0943, 0.1768, 0.9825], ["P", 0.5449, 0.1616, 0.1985], ["O", 0.4322, 0.7961, 0.5767], ["O", 0.6081, 0.4638, 0.31], ["P", 0.3138, 0.4207, 0.2891], ["Ta", 0.6856, 0.6719, 0.7686], ["O", 0.231, 0.0044, 0.6651], ["P", 0.6198, 0.2711, 0.9173], ["Ta", 0.116, 0.0989, 0.5845], ["O", 0.5378, 0.4084, 0.6909], ["O", 0.3713, 0.0183, 0.8154], ["O", 0.0003, 0.2234, 0.5662], ["O", 0.8716, 0.3556, 0.6833], ["Ta", 0.7114, 0.4147, 0.681], ["O", 0.4218, 0.0389, 0.4922], ["O", 0.1475, 0.5147, 0.7525], ["O", 0.5057, 0.5633, 0.5141], ["O", 0.102, 0.8096, 0.0126], ["Ta", 0.4274, 0.0493, 0.9759], ["Ta", 0.4452, 0.8774, 0.4445], ["O", 0.9113, 0.8253, 0.5337], ["O", 0.7046, 0.3872, 0.5226], ["O", 0.0824, 0.8489, 0.3399], ["O", 0.2519, 0.9102, 0.1614], ["O", 0.9081, 0.0037, 0.3685], ["Ta", 0.3751, 0.1813, 0.4342], ["P", 0.9579, 0.0879, 0.2819], ["O", 0.5725, 0.3789, 0.9784], ["P", 0.3446, 0.6024, 0.8914], ["Ta", 0.4135, 0.642, 0.6291], ["Ta", 0.93, 0.8258, 0.377], ["O", 0.6156, 0.8111, 0.153], ["O", 0.9895, 0.2048, 0.331], ["Ta", 0.8096, 0.2321, 0.1058], ["O", 0.4069, 0.4693, 0.2066], ["O", 0.0413, 0.7215, 0.6824], ["Ta", 0.9405, 0.8475, 0.6865], ["Ta", 0.5374, 0.7403, 0.0372], ["Ta", 0.0569, 0.339, 0.2329], ["Ta", 0.1175, 0.5959, 0.612], ["O", 0.152, 0.3252, 0.9272], ["O", 0.2492, 0.6528, 0.9691], ["O", 0.247, 0.5227, 0.3445], ["O", 0.9119, 0.33, 0.1728], ["O", 0.9474, 0.669, 0.3225], ["O", 0.6514, 0.7349, 0.9114], ["O", 0.7269, 0.5218, 0.8079], ["O", 0.0804, 0.3012, 0.7272], ["O", 0.0487, 0.011, 0.9795], ["O", 0.5249, 0.1752, 0.914], ["O", 0.8052, 0.8343, 0.2847], ["O", 0.2627, 0.6521, 0.5792], ["O", 0.118, 0.0209, 0.4597], ["O", 0.703, 0.6626, 0.3932], ["Ta", 0.5721, 0.4388, 0.149], ["O", 0.1099, 0.2154, 0.1242], ["O", 0.0704, 0.4907, 0.1769], ["O", 0.0395, 0.4435, 0.5844], ["O", 0.5879, 0.5908, 0.099], ["O", 0.1906, 0.907, 0.8471], ["O", 0.4935, 0.7457, 0.3523], ["O", 0.3057, 0.8796, 0.3803], ["O", 0.5437, 0.6798, 0.7145], ["O", 0.2297, 0.3415, 0.2331], ["O", 0.6748, 0.1502, 0.1858], ["O", 0.2841, 0.0948, 0.0092], ["O", 0.7184, 0.2146, 0.974], ["O", 0.4907, 0.0709, 0.1232], ["O", 0.1685, 0.683, 0.2132], ["Ta", 0.2372, 0.758, 0.1008], ["Ta", 0.6462, 0.5204, 0.4467], ["O", 0.2794, 0.1095, 0.3306], ["O", 0.6682, 0.2941, 0.7986], ["O", 0.6031, 0.9216, 0.3909], ["O", 0.879, 0.1037, 0.1876], ["Ta", 0.6484, 0.7922, 0.3035], ["O", 0.0805, 0.6299, 0.4723], ["Ta", 0.2166, 0.3809, 0.7965], ["Ta", 0.1991, 0.9692, 0.3028], ["O", 0.0692, 0.0325, 0.2308], ["P", 0.2478, 0.0187, 0.7881], ["O", 0.4566, 0.2772, 0.5525], ["O", 0.5044, 0.2792, 0.1634], ["O", 0.3676, 0.3442, 0.3743], ["O", 0.3524, 0.2871, 0.74], ["P", 0.9962, 0.3329, 0.6399], ["O", 0.5056, 0.1465, 0.3198], ["O", 0.1761, 0.1235, 0.8272], ["O", 0.3902, 0.7261, 0.1178], ["Ta", 0.0812, 0.5749, 0.3168], ["O", 0.2397, 0.1963, 0.5377]]}, "run_times": ["r²SCAN and HSE06 on the channel's crystal in our DFT code (8 atoms): 296 s on 16 vCPUs (Intel Xeon).", "melt, quench and vibrations of the glass with PET-MAD, 6 runs (105 atoms): 1,186 to 1,490 s each on 4 vCPUs (Intel Xeon).", "r²SCAN relaxation of the glass in our DFT code, 6 runs (105 atoms): 248 to 983 s each on 16 vCPUs (AMD EPYC, Intel Xeon).", "levels of the glass in our DFT code, once with HSE06 and twice with dielectric-dependent PBE0, 6 runs (105 atoms): 275 to 430 s each on 16 vCPUs (AMD EPYC, Intel Xeon).", "melt and quench of the insulator on the channel with PET-MAD, 10 runs (261 atoms): 1,205 to 3,281 s each on 16 vCPUs (AMD EPYC).", "r²SCAN relaxation of the stack in our DFT code, 10 runs (261 atoms): 444 to 1,252 s each on 16 vCPUs (AMD EPYC, Intel Xeon)."]}